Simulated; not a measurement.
{"material": "amorphous SiO₂/largely crystalline HfO₂ with an oxide layer of Po", "family": "dipole layers between amorphous silica and largely crystalline hafnia", "design": {"dopant": "Po", "codopant": null, "share": 50}, "added_cations_1e14_per_cm2": {"Po": 7.26}, "method": "Learned potentials made this structure. NEP89 quenched the two films, and PET-MAD relaxed them, and then, with every mass set to 25 u, melted the middle of the stack at 5000 K, held it at 3200 K for 4.5 ps, cooled it to 1400 K in 9 ps and then to 100 K, and relaxed it. r²SCAN at 500 eV (PAW, Γ point, dipole correction) then relaxed it for up to 12 steps, towards 0.12 eV/Å. Atoms tagged 0 stayed where the potentials put them, and those tagged 2 moved as one body. The undoped stacks' and crystalline oxides' values were calculated beforehand in the DFT code, with the same PAW files. A threshold shift is the vacuum step of a blank, which is the same stack with a layer of HfO₂, less this stack's.", "check_against_measurements": "This method missed its check: for six elements, differences between mean shifts were 0.32 V off, where 0.25 was allowed and predicting no change gives 0.44. That supports a large change's direction, and not its size. The other quantities are unchecked. No measured shift was compared for Po.", "limits": "There is no silicon channel, gate metal or fixed charge, and the layer was put at the interface by hand. The potentials have no explicit long-range electrostatics. PET-MAD's energies favour large dipoles more than r²SCAN's do, so it probably exaggerates differences between layers. The slab's free faces can set its gap. The melt's height is fixed by an assumed volume for each oxide, which the added thickness mostly repeats.", "note": "This is one small glass. Its step scatters from glass to glass by 0.6 to 1.2 V, depending on the layer, so only the mean of many is a prediction. A state's shares are as the DFT code divides it among the atoms, and another division would give other shares.", "zero_of_the_shifts": "The blank only adds HfO₂ to HfO₂, which should shift nothing, yet its vacuum step lies 0.26 ± 0.05 V from that of the stack with no layer, for an unknown cause. So the zero of these shifts is unsure by about that much, and those from the blank were mostly more negative than the measured ones.", "threshold_shift_of_all_cells_V": {"mean": -0.785, "standard_error": 0.059, "cells": 126, "mean_from_the_stack_with_no_layer": -0.517}, "r2SCAN": {"vacuum_step_hafnia_less_silica_eV": -0.758, "slab_gap_eV": 2.935, "highest_filled_state_shares": {"Si": 0.0, "O": 0.94, "Hf": 0.06, "Po": 0.0}, "lowest_empty_state_shares": {"Si": 0.02, "O": 0.48, "Hf": 0.02, "Po": 0.48}, "threshold_shift_V": -1.643, "largest_force_left_eV_per_angstrom": 0.1, "dopants": {"Po": {"effective_coordination_number": 3.88, "oxygen_bond_angstrom": 2.104, "share_of_its_oxygens_on_Si": 0.33, "share_of_its_oxygens_on_Hf": 0.46}}, "Si_O_Si_bridges": 43, "oxygens_on_one_Si": 10, "O_O_bonds": 0}, "structure_from_the_learned_potentials": {"cell_angstrom": [10.5, 10.5, 29.0], "elements": "Si O O O O O Si Si Si O O Si O O O O Si O Si O O Si Si O O O Si O O Si O O Si Si O Si O Si O O Si Si Si O O O O O Si O O O O O O O O O Si O O O Si O Si O Si O O O Si O Hf Hf Hf O O O O O O O O O O O O Hf Hf Hf O O Hf Hf Hf O Hf Hf O Hf Hf O O O O O Hf O O O Hf Hf O Hf O O O Hf O Hf O O O O O O O O Hf O O O O O O Hf Hf Hf O Hf O O O O O Po Po O O O O O Po O O O Po Po O O Po Po O O O O Po O", "tags": "111000101110100101011000000101000111100011001001010100101011011010010101222211222112211111121122212121211122111121112212211112222212212122211122111111111111111111111111", "positions_angstrom": [[9.058, 5.611, 11.244], [9.077, 7.232, 11.407], [6.122, 6.932, 11.347], [1.648, 9.165, 5.4], [3.771, 7.743, 5.022], [7.476, 1.032, 5.663], [7.003, 1.727, 11.446], [8.667, 5.42, 8.076], [1.27, 5.309, 12.742], [2.207, 9.102, 14.342], [4.462, 4.732, 10.188], [5.131, 8.196, 5.809], [3.477, 2.39, 10.51], [7.151, 5.95, 7.956], [3.136, 3.356, 6.965], [9.048, 7.027, 15.523], [9.757, 3.975, 6.053], [7.872, 4.88, 12.108], [4.71, 3.02, 6.937], [5.206, 9.358, 11.935], [2.023, 4.466, 9.055], [0.182, 9.459, 6.016], [2.316, 7.725, 5.718], [6.136, 0.165, 7.685], [9.752, 8.157, 5.678], [8.655, 4.036, 7.242], [6.038, 0.501, 6.125], [2.741, 0.134, 11.464], [9.465, 2.635, 5.248], [2.627, 1.709, 11.744], [4.958, 1.707, 5.999], [1.26, 6.576, 5.299], [10.224, 6.617, 5.863], [3.77, 9.457, 11.175], [8.666, 1.78, 11.441], [4.821, 3.161, 10.027], [4.292, 9.723, 9.606], [5.891, 5.716, 6.967], [1.317, 1.88, 8.267], [0.708, 3.971, 6.771], [5.877, 10.142, 9.218], [2.961, 5.366, 10.07], [0.189, 0.71, 8.425], [9.818, 6.382, 7.435], [7.591, 9.135, 12.374], [0.458, 9.828, 7.592], [9.933, 0.17, 5.3], [5.51, 3.767, 14.737], [9.016, 1.282, 6.016], [8.993, 5.239, 9.663], [6.062, 6.858, 5.793], [10.363, 0.386, 9.955], [9.345, 1.273, 7.637], [4.539, 5.926, 7.859], [3.199, 6.933, 9.619], [2.402, 7.455, 7.328], [1.446, 4.274, 13.944], [9.585, 5.311, 5.125], [2.652, 7.882, 13.409], [2.414, 5.237, 11.583], [4.741, 8.423, 7.38], [10.387, 5.045, 11.957], [10.141, 1.017, 11.437], [5.104, 2.772, 8.481], [6.482, 8.501, 11.354], [5.697, 9.625, 5.302], [1.774, 3.389, 7.836], [0.974, 1.954, 11.739], [5.662, 4.224, 6.367], [4.06, 7.066, 13.874], [3.788, 7.325, 8.135], [6.717, 8.84, 9.76], [4.474, 4.638, 23.538], [7.974, 9.891, 23.557], [6.224, 1.974, 22.442], [7.974, 0.859, 22.164], [6.324, 4.739, 20.097], [9.985, 9.977, 19.418], [6.226, 8.596, 23.926], [4.475, 3.385, 21.954], [7.978, 8.64, 21.971], [9.742, 4.67, 19.911], [7.722, 7.676, 18.048], [6.222, 5.786, 23.971], [6.221, 0.54, 23.978], [9.794, 0.626, 16.412], [4.475, 5.012, 18.449], [4.527, 3.994, 16.54], [4.286, 9.107, 19.817], [6.196, 6.226, 18.695], [6.514, 7.421, 20.323], [4.474, 0.858, 22.156], [2.787, 6.468, 18.309], [4.562, 3.452, 19.834], [4.473, 9.893, 23.553], [0.974, 0.859, 22.157], [0.974, 4.64, 23.544], [8.084, 3.7, 19.831], [4.476, 8.638, 21.97], [0.913, 3.551, 19.85], [7.972, 4.638, 23.542], [2.794, 2.511, 20.304], [2.724, 0.542, 23.974], [9.292, 3.107, 15.378], [4.58, 10.336, 15.019], [3.562, 7.973, 16.38], [2.726, 7.228, 22.451], [9.72, 3.346, 23.917], [1.248, 7.739, 18.07], [4.566, 7.526, 18.633], [4.929, 1.805, 14.375], [0.981, 8.639, 19.845], [9.727, 8.599, 23.927], [7.979, 8.818, 19.841], [2.084, 5.017, 19.39], [6.092, 2.115, 20.257], [7.974, 6.114, 22.158], [9.723, 1.977, 22.446], [0.639, 2.538, 18.085], [9.725, 7.23, 22.452], [2.726, 5.787, 23.971], [2.522, 9.957, 19.728], [3.566, 2.37, 15.818], [9.648, 7.652, 20.369], [4.604, 10.248, 17.892], [2.725, 3.347, 23.909], [0.969, 3.386, 21.96], [9.725, 0.542, 23.978], [2.724, 1.976, 22.44], [7.973, 3.387, 21.957], [7.921, 10.199, 18.085], [9.724, 5.787, 23.972], [0.976, 6.111, 22.158], [9.698, 2.121, 20.321], [0.974, 8.637, 21.97], [9.636, 1.177, 18.432], [0.974, 9.893, 23.553], [6.225, 7.229, 22.45], [6.223, 3.344, 23.911], [6.241, 0.945, 18.406], [2.668, 4.892, 16.595], [8.237, 9.396, 15.049], [4.475, 6.112, 22.153], [2.724, 8.599, 23.924], [5.063, 2.636, 17.991], [3.073, 9.961, 16.275], [9.321, 8.447, 13.122], [6.177, 3.091, 10.95], [6.779, 6.532, 14.042], [1.372, 6.839, 13.34], [6.172, 10.014, 19.931], [7.718, 4.908, 17.955], [8.422, 1.196, 14.962], [10.436, 5.062, 16.613], [10.091, 10.317, 12.556], [2.713, 7.441, 20.309], [8.466, 5.011, 16.013], [9.134, 8.652, 16.789], [2.936, 8.222, 11.832], [6.441, 0.776, 10.246], [5.435, 7.692, 15.329], [5.96, 5.35, 12.649], [6.486, 1.495, 12.96], [3.442, 2.068, 13.07], [5.616, 6.026, 16.487], [7.956, 2.254, 18.381], [1.155, 3.55, 15.925], [6.681, 1.386, 15.951]]}, "structure_after_r2SCAN": {"cell_angstrom": [10.5, 10.5, 29.0], "elements": "Si O O O O O Si Si Si O O Si O O O O Si O Si O O Si Si O O O Si O O Si O O Si Si O Si O Si O O Si Si Si O O O O O Si O O O O O O O O O Si O O O Si O Si O Si O O O Si O Hf Hf Hf O O O O O O O O O O O O Hf Hf Hf O O Hf Hf Hf O Hf Hf O Hf Hf O O O O O Hf O O O Hf Hf O Hf O O O Hf O Hf O O O O O O O O Hf O O O O O O Hf Hf Hf O Hf O O O O O Po Po O O O O O Po O O O Po Po O O Po Po O O O O Po O", "tags": "111000101110100101011000000101000111100011001001010100101011011010010101222211222112211111121122212121211122111121112212211112222212212122211122111111111111111111111111", "positions_angstrom": [[9.093, 5.566, 11.226], [9.161, 7.161, 11.432], [6.257, 6.859, 11.129], [1.648, 9.165, 5.4], [3.771, 7.743, 5.022], [7.476, 1.032, 5.663], [7.08, 1.794, 11.35], [8.667, 5.42, 8.076], [1.306, 5.348, 12.615], [2.105, 9.125, 14.324], [4.492, 4.762, 10.149], [5.131, 8.196, 5.809], [3.478, 2.416, 10.401], [7.151, 5.95, 7.956], [3.136, 3.356, 6.965], [9.315, 7.3, 15.029], [9.757, 3.975, 6.053], [7.941, 4.833, 12.151], [4.71, 3.02, 6.937], [5.232, 9.194, 11.896], [2.034, 4.497, 9.027], [0.182, 9.459, 6.016], [2.316, 7.725, 5.718], [6.136, 0.165, 7.685], [9.752, 8.157, 5.678], [8.655, 4.036, 7.242], [6.038, 0.501, 6.125], [2.916, 0.246, 11.631], [9.465, 2.635, 5.248], [2.697, 1.828, 11.71], [4.958, 1.707, 5.999], [1.26, 6.576, 5.299], [10.224, 6.617, 5.863], [3.796, 9.496, 11.189], [8.725, 1.941, 11.289], [4.832, 3.194, 9.996], [4.293, 9.813, 9.626], [5.891, 5.716, 6.967], [1.317, 1.88, 8.267], [0.708, 3.971, 6.771], [5.878, 10.177, 9.207], [2.995, 5.397, 10.009], [0.189, 0.71, 8.425], [9.818, 6.382, 7.435], [7.655, 9.105, 12.228], [0.458, 9.828, 7.592], [9.933, 0.17, 5.3], [5.748, 3.912, 14.513], [9.016, 1.282, 6.016], [8.973, 5.194, 9.651], [6.062, 6.858, 5.793], [10.406, 0.399, 9.965], [9.345, 1.273, 7.637], [4.539, 5.926, 7.859], [3.236, 6.976, 9.622], [2.402, 7.455, 7.328], [1.567, 4.289, 13.763], [9.585, 5.311, 5.125], [2.577, 7.945, 13.345], [2.488, 5.31, 11.521], [4.741, 8.423, 7.38], [10.452, 4.958, 11.842], [10.192, 1.148, 11.398], [5.104, 2.772, 8.481], [6.544, 8.439, 11.242], [5.697, 9.625, 5.302], [1.774, 3.389, 7.836], [1.057, 2.057, 11.646], [5.662, 4.224, 6.367], [4.02, 7.158, 13.745], [3.788, 7.325, 8.135], [6.722, 8.866, 9.667], [4.754, 4.909, 23.191], [8.255, 10.161, 23.209], [6.504, 2.244, 22.094], [8.254, 1.129, 21.816], [6.575, 4.99, 19.772], [10.262, 10.202, 18.997], [6.506, 8.867, 23.578], [4.756, 3.656, 21.606], [8.258, 8.91, 21.623], [9.923, 4.887, 19.538], [8.008, 7.838, 17.68], [6.502, 6.056, 23.623], [6.501, 0.81, 23.63], [10.032, 0.804, 16.05], [4.642, 5.264, 18.2], [4.755, 4.264, 16.285], [4.576, 9.358, 19.503], [6.436, 6.458, 18.375], [6.806, 7.664, 19.976], [4.754, 1.128, 21.809], [3.026, 6.779, 17.959], [4.864, 3.679, 19.522], [4.754, 10.163, 23.206], [1.254, 1.13, 21.809], [1.254, 4.91, 23.196], [8.296, 3.891, 19.482], [4.757, 8.908, 21.622], [1.136, 3.824, 19.522], [8.253, 4.908, 23.194], [3.055, 2.85, 19.936], [3.004, 0.813, 23.627], [9.323, 3.272, 15.209], [4.509, 10.488, 14.735], [3.717, 8.133, 16.175], [3.006, 7.498, 22.103], [10.001, 3.617, 23.569], [1.539, 8.143, 17.679], [4.87, 7.792, 18.318], [5.027, 1.926, 14.251], [1.259, 8.927, 19.518], [10.007, 8.869, 23.579], [8.253, 9.031, 19.506], [2.085, 5.344, 18.855], [6.406, 2.361, 19.909], [8.255, 6.384, 21.811], [10.004, 2.247, 22.098], [0.928, 2.732, 17.773], [10.006, 7.5, 22.104], [3.006, 6.057, 23.624], [2.811, 10.226, 19.383], [3.712, 2.637, 15.654], [9.932, 7.917, 20.003], [4.795, 10.471, 17.54], [3.006, 3.617, 23.561], [1.25, 3.656, 21.612], [10.006, 0.812, 23.63], [3.004, 2.246, 22.092], [8.254, 3.657, 21.609], [8.184, 10.368, 17.7], [10.004, 6.057, 23.624], [1.256, 6.381, 21.81], [9.946, 2.346, 19.954], [1.255, 8.907, 21.622], [9.899, 1.417, 18.079], [1.254, 10.164, 23.205], [6.505, 7.499, 22.102], [6.503, 3.615, 23.563], [6.499, 1.161, 18.003], [2.897, 5.186, 16.24], [8.323, 9.593, 14.832], [4.756, 6.382, 21.805], [3.004, 8.869, 23.576], [5.363, 2.896, 17.665], [3.156, 10.078, 16.155], [9.405, 8.524, 13.029], [6.193, 3.131, 10.905], [6.774, 6.7, 13.784], [1.327, 6.866, 13.235], [6.449, 10.254, 19.548], [7.855, 5.056, 17.558], [8.541, 1.364, 14.704], [10.602, 5.304, 16.316], [10.04, 10.584, 12.6], [2.97, 7.682, 19.935], [8.679, 5.202, 15.688], [9.37, 8.871, 16.478], [2.82, 8.334, 11.769], [6.481, 0.8, 10.22], [5.494, 7.888, 14.997], [6.017, 5.362, 12.507], [6.607, 1.537, 12.874], [3.575, 2.342, 12.948], [5.754, 6.27, 16.187], [8.208, 2.441, 17.989], [1.426, 3.793, 15.768], [6.783, 1.459, 15.728]]}, "run_times": ["melt and quench of 2 cells with the learned potential PET-MAD, 64 runs (168 atoms): 2,073 to 5,626 s each on 4 vCPUs (AMD EPYC, Intel Xeon).", "r²SCAN relaxation, 128 runs (168 atoms): 518 to 2,267 s each on 16 vCPUs (AMD EPYC, Intel Xeon).", "HSE06 single point, 4 runs (168 atoms): 678 to 897 s each on 16 vCPUs (AMD EPYC)."]}